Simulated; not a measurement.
{"formula": "Mg2RhO2(BO3)", "space_group": "Pbam", "property": "spin–orbit splittings at the band edges", "method": {"name": "r²SCAN with spin–orbit coupling", "program": "dft", "known_error": "In our tests on 11 semiconductors with no atom heavier than tellurium, r²SCAN's split-off energies were typically 5% under the measured ones (in Carrier and Wei, arXiv:cond-mat/0403409), while its gaps are usually too narrow, and its spin splittings have had only one test against measurement (Sakano et al., arXiv:1205.3005)."}, "notes": ["The bands, and so the gap, were made self-consistent with spin–orbit coupling, with no atom moved.", "The crystal has an inversion, which with time reversal keeps every level twofold, so no band's spins are split.", "Coordinates of k are in the reciprocal axes of the conventional cell.", "The remaining notes are on the crystal's structure and ground state.", "In our tests on compounds of Rh, Ir, Pd, Pt or Au with oxygen or a halogen, the gap in r²SCAN was typically 30 to 50% narrower than HSE06's, which may itself be too wide."], "values": {"r²SCAN_gap_without_the_coupling_eV": 1.93, "r²SCAN_gap_with_the_coupling_eV": 1.92, "valence_top_at": "zone-boundary point k = (0, 0, 0.5)", "conduction_bottom_at": "Γ", "valence_spin_splitting_meV": 0, "valence_spin_splitting_coefficient_α_eV_Å": 0, "conduction_spin_splitting_meV": 0, "conduction_spin_splitting_coefficient_α_eV_Å": 0}, "structure": {"cell": {"a": 9.201, "b": 12.188, "c": 3.093}, "sites": [["Mg", "2a", 0, 0, 0], ["Mg", "2d", 0, 0.5, 0.5], ["Mg", "4g", 0.0026, 0.2818, 0], ["Rh", "4h", 0.2437, 0.1114, 0.5], ["B", "4h", 0.229, 0.8595, 0.5], ["O", "4g", 0.1072, 0.1421, 0], ["O", "4g", 0.1137, 0.577, 0], ["O", "4h", 0.123, 0.358, 0.5], ["O", "4h", 0.1481, 0.9563, 0.5], ["O", "4h", 0.1498, 0.7625, 0.5]], "relaxed_in": "r²SCAN", "starting_structure": "a guess, made by putting other elements into another crystal's structure, and relaxing or resizing it with learned potentials"}, "ground_state": {"method": "r²SCAN", "program": "dft", "energy_above_hull_meV_per_atom": 0, "magnetic_order": "none"}, "notes_on_the_results": {"notes": ["Without the coupling, neither edge is a threefold level that lies clear of the other bands, so no split-off energy is given."]}, "run_times": {"this_property": ["r²SCAN+SOC single point with band energies (36 atoms, 24 k-points, with a search for the band edges over many further k-points): 37 s on 16 vCPUs (AMD EPYC)."]}}